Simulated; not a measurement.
{"formula": "ScCmO3", "space_group": "Pnma", "property": "relaxed structure and formation energy", "method": {"name": "r²SCAN", "program": "dft", "known_error": "On compounds of Pa to Cm in our tests, with or without rVV10, it missed over 50 measured formation enthalpies by 0.07 to 0.08 eV per atom and 147 volumes by 2.2% on average."}, "notes": ["DFT took every step of the relaxation. No distortion of lower symmetry was looked for, except any that an order of spins or orbitals brings, so the crystal may be unstable against one.", "The values with spin–orbit coupling rest on a further run, with no atom moved and the spins started along c. All the others leave it out. With Pa to Cm we haven't tested the coupling's effect on the formation energy against measurement, and it can differ much between functionals and between programs.", "The hull is built from a list of measured and predicted phases of these elements, in the same method. Most of those were relaxed by a learned potential and then loosely by DFT, which in a few left the potential's cell as it was.", "In our tests the cohesive energies of 22 transition metals missed by 0.4 eV per atom on average, and a compound carries its elements' errors in proportion.", "In our tests the cohesive energies of Th to Cm missed by up to 1 eV per atom.", "The density takes Cm's mass number as 247.", "A label such as O1 counts that element's sites, in the structure's order.", "Nearly all the compounds of Cm from which the hull is built are copies of like elements' compounds, so a missing competing phase is likelier than usual.", "Curium has no stable isotope, so this crystal is radioactive.", "The gap in r²SCAN is typically 20 to 30% too narrow, by our tests.", "With spin–orbit coupling a gap in r²SCAN is usually too narrow, so it needn't be nearer the real one than the gap without.", "r²SCAN can choose the wrong magnetic order, or give one to a crystal that really has none."], "caution": "Some of these results are doubtful; see the notes after them.", "structure": {"cell": {"a": 5.784, "b": 8.006, "c": 5.545}, "sites": [["Sc", "4a", 0, 0, 0], ["Cm", "4c", 0.0568, 0.25, 0.4832], ["O", "4c", 0.457, 0.25, 0.6143], ["O", "8d", 0.1982, 0.56, 0.6965]], "relaxed_in": "r²SCAN", "before_relaxation": {"source": "a guess, made by putting other elements into another crystal's structure, with its cell estimated from like compounds, by learned potentials and a fit to DFT's volumes", "space_group": "Pnma", "cell": {"a": 5.751, "b": 7.994, "c": 5.582}, "sites": [["Sc", "4a", 0, 0, 0], ["Cm", "4c", 0.0567, 0.25, 0.4839], ["O", "4c", 0.4574, 0.25, 0.6118], ["O", "8d", 0.1997, 0.5591, 0.6988]]}}, "values": {"formation_energy_eV_per_atom": -3.709, "energy_above_hull_meV_per_atom": 0, "cohesive_energy_eV_per_atom": 6.98, "band_gap_eV": 3.95, "gap_is_direct": false, "least_direct_gap_eV": 4.01, "density_g_per_cm3": 8.8, "volume_Å3_per_atom": 12.84, "magnetic_order": "antiferromagnetic", "kind_of_order_is_decided_in_this_method": true, "net_moment_μB_per_formula_unit": 0.0, "formation_energy_with_spin_orbit_eV_per_atom": -3.695, "band_gap_with_spin_orbit_eV": 3.43, "dimensions_of_bonding": 3, "is_polar": false, "nearest_neighbours_Å": {"Sc–O": 2.09, "Cm–O": 2.31}, "neighbours": {"Sc": "6 O (2 at 2.09 and 4 at 2.11 Å) [ScO₆ octahedron]", "Cm": "8 O at 2.31 to 2.87 Å [1 more O at 3.36 Å]", "O1": "2 Sc at 2.11 Å and 2 Cm at 2.31 and 2.43 Å", "O2": "2 Sc at 2.09 and 2.11 Å (145° apart) and 3 Cm (1 at 2.34, 1 at 2.62 and 1 at 2.87 Å)"}, "shortest_distances_of_other_pairs_Å": {"Sc–Cm": 3.25, "Cm–Cm": 3.88}, "lowest_mixture_of_other_formulas": [{"formula": "ScCm3O6", "space_group": "R-3", "share_of_atoms": 0.667, "formation_energy_eV_per_atom": -3.598, "structure_is_by_analogy": true}, {"formula": "Sc2O3", "space_group": "Ia-3", "share_of_atoms": 0.333, "formation_energy_eV_per_atom": -3.857, "structure_is_from": "the Materials Project"}], "energy_above_that_mixture_meV_per_atom": -25}, "notes_on_the_results": {"notes": ["Through its 6 O, Sc shares faces with 2 Cm, edges with 4 Cm, and corners with 6 Sc (Sc–O–Sc 142 to 145°) and 2 Cm. Through its 8 O, Cm shares faces with 2 Sc, edges with 4 Sc and 4 Cm, and corners with 2 Sc and 6 Cm.", "The formation energy is relative to hcp Sc (ferromagnetic in r²SCAN, unlike the real metal; the moments lower that metal by about 40 meV per Sc atom), antiferromagnetic distorted double hcp Cm and O₂ molecules.", "Another structure of this formula, one built by analogy in space group P6_3cm, lies 60 meV per atom above the crystal.", "Not all of this formula's structures in our list were calculated, and another may lie nearer to the crystal in energy than the one that is 60 meV per atom higher.", "The relaxed crystal is itself among the listed phases, one built by analogy with a form of NdScO₃.", "The band gap is indirect, from a point near k = (0.5, 0.25, 0) to Γ. The least direct gap lies at a point near k = (0, 0.1, 0). Here k is in the reciprocal axes of the conventional cell."]}, "run_times": {"relaxation_and_ground_state": ["r²SCAN single point, 8 runs (20 atoms, spin-polarised): from 31 s to 80 s (both of those: 24 k-points, light settings) on 4 vCPUs (Intel Xeon), summing to 6.7 min.", "r²SCAN single point, 11 runs (spin-polarised): from 7 s (40 atoms, 12 k-points, light settings) to 53 s (20 atoms, 150 k-points) on 16 vCPUs, summing to 4.2 min.", "r²SCAN relaxation (20 atoms, 36 k-points, spin-polarised, 8 steps): 32 s on 16 vCPUs (AMD EPYC).", "r²SCAN single point with band energies, 3 runs (20 atoms, 150 k-points, spin-polarised): from 28 s (bands at 28 k-points) to 96 s (bands at 73 k-points) on 16 vCPUs, summing to 3.4 min.", "r²SCAN single point with band energies (20 atoms, 24 k-points, bands at 16 k-points, spin-polarised): 92 s on 4 vCPUs (Intel Xeon).", "r²SCAN+SOC single point with band energies, 2 runs (20 atoms, 24 k-points): 2.7 min (bands at 16 k-points) and 14 min (with a search for the band edges over many further k-points) on 16 vCPUs (Intel Xeon).", "Together these used 7.1 vCPU-hours."]}}